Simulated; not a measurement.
{"subject": "Diffusion of one Fe adatom on Ru(10-10)", "series": ["Adatoms on Ru(10-10), in which the adatom changes", "Fe adatoms on metals' hcp (10-10) faces, in which the substrate's metal changes"], "substrate": "The cell has Ru₆₄ and one adatom, in 10.76 × 8.49 Å at 90°, and is 23.3 Å high. It was cut from the hcp crystal (a = 2.691 Å in PBEsol, and r²SCAN+rVV10's c/a of 1.577), with close-packed rows along x, and its lowest 24 atoms are held. The clean slab was relaxed in each semilocal method, also from one random shake, which found nothing lower by over 0.02 eV. No other reconstruction was tried, whatever the real face does.", "method": {"PBEsol": "Plane-wave PAW in the DFT code, with a cutoff of 420 eV (the middle of a smooth one), 3 × 4 k-points shifted off Γ, Gaussian smearing of 0.15 eV extrapolated to zero, and a dipole correction. Spin is collinear, with a free moment. Each site and saddle is converged to 0.03 eV/Å on DFT's own forces, and each saddle's DFT curvature along its path is negative or nearly zero, unless a doubt says otherwise. Forces had an SCF tolerance of 1e-6 eV an atom, which is looser than the default. Each energy had the default, and the program's search for lower electronic states. In a magnetic slab that search keeps the order of the slab's moments.", "r²SCAN+rVV10": "Converged in the same way at its own lattice constant (+0.2%), with a cutoff of 510 eV. PBEsol's points didn't give its barriers, so it had a search of its own, from those paths.", "RPBE": "Converged in the same way at its own lattice constant (+1.6%), with a cutoff of 420 eV. Its points began at PBEsol's, and it had no search of its own for other sites or paths.", "search": "The learned potential PET-OMat-S v1.0.0, corrected to this case's 34 PBEsol points, proposed the structures. From 10 unlike places it found 2 sites and traced 2 paths between sites, and 1 exchange with one surface atom, of which DFT followed the lowest if it came within about 0.6 eV of the hops. Every energy here is DFT's, but which sites a saddle joins, and the stability of each point in other directions, rest on that corrected potential. An exchange that DFT didn't follow can still end far below the adatom's lowest site.", "left_out": "The energies have no zero-point or thermal part, and no spin–orbit coupling. The cell is neutral, and the surface has no defects but those named."}, "known_errors": ["Against 87 measured barriers on flat faces, mostly of metals, r²SCAN+rVV10's median error is 26% (0.08 eV), more often too high than too low, which misses our mark of 20%. Between cases that share an adatom or a substrate and differ by over 0.1 eV, it has the right order in 169 of 186 pairs, with a mean error of 47% of the mean difference. The measurements have errors too, and those of different laboratories sometimes differ severalfold. On the 67 that all three have, the median errors are 25% in r²SCAN+rVV10, 26% in PBEsol and 19% in RPBE.", "Against 26 measured adsorption energies of metal atoms, nearly all on metals, r²SCAN+rVV10's median error is 26% (0.53 eV; always guessing the measured median gives 15%), and it binds too strongly in 21. That misses our mark of 10%.", "A harder search from other starts, begun on another potential, was made for 24 random cases of this sort. It changed none of 31 barriers by over 0.03 eV, and 2 more had a value in only one of the searches. Rearranged structures are only met by chance, and it met one over 0.1 eV below the usual search's lowest in 1 of those cases. In one its lowest site was 1.6 eV (20%) higher.", "In 15 random cases on flat metals, two more layers with a finer k-mesh and more vacuum changed barriers by a mean of 0.01 eV (2% of their mean size) and at most 0.03 eV, and adsorption energies by a mean of 0.04 eV (1% or less of their mean size) and at most 0.14 eV. In 1 case the larger cell gave no barrier. In one more the two cells' lowest sites were unlike structures, 2.8 eV apart.", "In 11 random cases on flat metals, a wider cell changed barriers by a mean of 0.01 eV (3% of their mean size) and at most 0.07 eV, and adsorption energies by a mean of 0.04 eV (1% of their mean size) and at most 0.11 eV. In one more the two cells' lowest sites were unlike structures, 1.1 eV apart."], "meanings": "An adsorption energy is from the clean slab and the free atom, and is negative where the atom binds. A barrier for hopping is the highest saddle on the lowest route that was found from the adatom's lowest site to a copy of it, less that site's energy. A structure counts as rearranged, and not as a site, if an atom of the slab has left its place, or if the adatom lies over 2 Å below where it would touch the slab from above (by covalent radii).", "doubts": ["Some of these results are doubtful; see the notes after them."], "energies_eV": {"barrier for hopping, in the easiest direction": {"PBEsol": 0.287, "RPBE": 0.259}, "barrier for hopping, in any other direction": {"PBEsol": 1.087, "r²SCAN+rVV10": 1.213, "RPBE": 0.948}, "adsorption energy": {"PBEsol": -5.259, "r²SCAN+rVV10": -4.773, "RPBE": -4.076}}, "not_found": ["r²SCAN+rVV10 has no barrier for hopping in the easiest direction, as it didn't converge on a saddle at the top of the path."], "agreement_between_methods": ["The barrier for hopping spans 0.028 eV among these 2 methods, or 10% of their mean size.", "The adsorption energy spans 1.183 eV among these 3 methods, or 25% of their mean size.", "They agree on the sign of each energy that more than one of them gives."], "rates_per_second": {"about": "At 25, 100, 250 and 400 °C, for crossing one copy of that saddle from the site that its barrier counts from, by transition-state theory with no tunnelling or recrossing. Every method takes PBEsol's prefactors, which treat the adatom alone, on a held slab, as a quantum harmonic oscillator. The prefactors haven't been checked against measurements, and an error of 0.1 eV in a barrier changes a rate 49-fold at 25 °C and 5.6-fold at 400 °C.", "hopping, in the easiest direction": {"prefactor": "9.1e12, 9.0e12, 9.0e12, 9.0e12 (from vibrations of 2.9, 4.0 and 7.0 THz at the site, and 1.2 and 7.7 THz across the saddle)", "PBEsol": "1.3e8, 1.2e9, 1.5e10, 6.4e10", "RPBE": "3.8e8, 2.9e9, 2.9e10, 1.0e11", "fastest_over_slowest": "3, 2.4, 1.9, 1.6"}, "hopping, in any other direction": {"prefactor": "2.8e12, 2.8e12, 2.8e12, 2.8e12 (from vibrations of 2.9, 4.0 and 7.0 THz at the site, and 4.5 and 6.6 THz across the saddle)", "PBEsol": "1.2e-6, 5.9e-3, 9.5e1, 2.0e4", "r²SCAN+rVV10": "8.9e-9, 1.2e-4, 5.8e0, 2.3e3", "RPBE": "2.7e-4, 4.4e-1, 2.1e3, 2.2e5", "fastest_over_slowest": "3.0e4, 3.8e3, 3.6e2, 96"}}, "routes_in_PBEsol": {"barrier for hopping, in the easiest direction": "The route runs along the close-packed rows. On the corrected potential the route has 1 move, of 2.7 Å, and advances by (-2.7, 0.0) Å.", "barrier for hopping, in any other direction": "The route runs across the close-packed rows. On the corrected potential the route has 2 moves, of 2.5 and 2.5 Å, and advances by (0.0, 4.2) Å."}, "sites_and_saddles_in_PBEsol": {"lowest site": {"place": "a long bridge, in the trough", "nearest_neighbours_A": "2 Ru at 2.43, 2 Ru at 2.51", "height_over_the_clean_slab's_outermost_atom_A": 1.35, "most_displaced_atom_of_the_slab": "Ru, by 0.03 Å", "adatom's_Bader_charge_e": 0.33, "adatom's_Hirshfeld_moment_muB": 2.97, "cell's_moment_muB": 1.76, "change_in_the_work_function_eV": -0.29, "atoms_around_the_adatom_A": "Fe 0.00 0.00 0.00; Ru -1.37 0.00 -2.00; Ru 1.38 0.00 -2.00; Ru 0.00 2.13 -1.32; Ru 0.00 -2.13 -1.32; Ru -2.69 2.13 -1.32; Ru -2.69 -2.13 -1.32; Ru 2.70 2.13 -1.32; Ru 2.70 -2.13 -1.32"}, "saddle of the hop in the easiest direction": {"energy_over_the_lowest_site_eV": 0.287, "place": "a hollow of the trough", "nearest_neighbours_A": "1 Ru at 2.23", "height_over_the_clean_slab's_outermost_atom_A": 1.41, "most_displaced_atom_of_the_slab": "Ru, by 0.16 Å", "adatom's_Bader_charge_e": 0.34, "adatom's_Hirshfeld_moment_muB": 3.09, "cell's_moment_muB": 2.37, "change_in_the_work_function_eV": -0.28, "adatom's_rough_share_of_the_motion_along_the_path": 0.94, "atoms_around_the_adatom_A": "Fe 0.00 0.00 0.00; Ru 0.02 0.07 -2.22; Ru -1.29 -2.02 -1.37; Ru 1.32 -2.02 -1.36; Ru -1.29 2.15 -1.36; Ru 1.32 2.15 -1.36; Ru -2.69 0.07 -2.05; Ru 2.72 0.07 -2.05; Ru 0.01 -2.07 -3.63"}, "saddle of the hop in another direction": {"energy_over_the_lowest_site_eV": 1.087, "place": "a short bridge, on a row", "nearest_neighbours_A": "2 Ru at 2.26", "height_over_the_clean_slab's_outermost_atom_A": 1.81, "most_displaced_atom_of_the_slab": "Ru, by 0.10 Å", "adatom's_Bader_charge_e": 0.29, "adatom's_Hirshfeld_moment_muB": 3.07, "cell's_moment_muB": 2.24, "change_in_the_work_function_eV": -0.43, "adatom's_rough_share_of_the_motion_along_the_path": 0.98, "atoms_around_the_adatom_A": "Fe 0.00 0.00 0.00; Ru 1.43 0.00 -1.75; Ru -1.43 0.00 -1.75; Ru 0.00 -2.10 -2.44; Ru 0.00 2.11 -2.44; Ru 0.00 0.00 -4.02"}}, "in_the_other_searches": {"r²SCAN+rVV10": {"lowest site": {"place": "a long bridge, in the trough", "nearest_neighbours_A": "2 Ru at 2.47, 2 Ru at 2.54", "size_of_the_adatom's_moment_muB": 3.42}}}, "clean_surface": {"work_function_eV": {"PBEsol": 4.86, "r²SCAN+rVV10": 4.87, "RPBE": 4.57}, "top_layer's_d_band_centre_from_the_Fermi_level_eV": {"PBEsol": {"Ru": -1.56}}, "largest_Hirshfeld_moment_of_an_atom_muB": {"PBEsol": 0.0, "r²SCAN+rVV10": 0.99, "RPBE": 0.15}}, "free_atom": {"moment_muB": {"PBEsol": 4.0, "r²SCAN+rVV10": 4.0, "RPBE": 4.0}}, "notes_on_the_results": {"doubts": ["The search in r²SCAN+rVV10 ended with a site or path that DFT hadn't converged and that might change a barrier.", "At the saddle of the hop in the easiest direction the curvature along the estimated path is +0.29 eV/Å² in PBEsol, so it may be a shallow dip beside a slightly higher saddle.", "For the clean slab, the program warned in RPBE that it couldn't confirm the electronic state as the lowest.", "The clean slab is magnetic in r²SCAN+rVV10 (up to 0.99 μB on an atom) and RPBE (up to 0.15 μB on an atom), but not in PBEsol. That magnetism may be an error of the functional, which its values then carry."]}, "run_times": ["r²SCAN+rVV10 relaxation of a bulk metal in the DFT code (2 atoms): 12 s on 8 vCPUs (AMD EPYC).", "r²SCAN+rVV10 relaxation of a clean slab (64 atoms): 2,455 s on 16 vCPUs (AMD EPYC).", "PBEsol relaxation of a bulk metal in the DFT code (2 atoms): 8 s on 8 vCPUs (AMD EPYC).", "PBEsol relaxation of a clean slab, 2 runs (64 atoms): 76 to 280 s each on 16 vCPUs (AMD EPYC).", "search for sites and paths on the learned potential PET-OMat-S v1.0.0 (65 atoms): 265 s on 8 vCPUs (AMD EPYC).", "PBEsol single points that steer the search in the DFT code, 3 runs (65 atoms): 14 to 15 s each on one H100.", "search for sites and paths on the learned potential PET-OMat-S v1.0.0, corrected to the DFT points so far, 14 runs (65 atoms): 68 to 314 s each on 8 vCPUs (AMD EPYC, Intel Xeon).", "PBEsol points that settle a minimum, and its search for lower states, in the DFT code, 2 runs (65 atoms): 30 to 40 s each on one H100.", "PBEsol points that settle a saddle, and its search for lower states, in the DFT code, 3 runs (65 atoms): 36 to 112 s each on one H100.", "PBEsol single point of a clean slab, with the search for lower states, in the DFT code (64 atoms): 304 s on 16 vCPUs (AMD EPYC).", "PBEsol states of a free atom in the DFT code (1 atoms): 20 s on 8 vCPUs (AMD EPYC).", "PBEsol single points for the adatom's vibrations in the DFT code, 3 runs (65 atoms): 29 to 33 s each on one H100.", "r²SCAN+rVV10 single point of a clean slab, with the search for lower states, in the DFT code (64 atoms): 709 s on 16 vCPUs (AMD EPYC).", "r²SCAN+rVV10 states of a free atom in the DFT code (1 atoms): 74 s on 8 vCPUs (AMD EPYC).", "r²SCAN+rVV10 points that settle a minimum, and its search for lower states, in the DFT code, 4 runs (65 atoms): 51 to 124 s each on one H100.", "r²SCAN+rVV10 points that settle a saddle, and its search for lower states, in the DFT code, 8 runs (65 atoms): 152 to 736 s each on one H100.", "r²SCAN+rVV10 single points that steer the search in the DFT code, 4 runs (65 atoms): 20 to 36 s each on one H100.", "RPBE relaxation of a bulk metal in the DFT code (2 atoms): 8 s on 8 vCPUs (AMD EPYC).", "RPBE relaxation of a clean slab, 2 runs (64 atoms): 275 to 700 s each on 16 vCPUs (AMD EPYC).", "RPBE single point of a clean slab, with the search for lower states, in the DFT code (64 atoms): 971 s on 16 vCPUs (AMD EPYC).", "RPBE states of a free atom in the DFT code (1 atoms): 76 s on 8 vCPUs (AMD EPYC).", "RPBE points that settle a minimum, and its search for lower states, in the DFT code (65 atoms): 47 s on one H100.", "RPBE points that settle a saddle, and its search for lower states, in the DFT code, 2 runs (65 atoms): 55 to 81 s each on one H100."]}